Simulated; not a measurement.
{"formula": "Sc6ZnP2S3", "space_group": "C2/m", "property": "optical response and colour of a metal", "method": {"name": "r²SCAN", "program": "dft", "known_error": "In our tests on 21 metals, its reflectance near 633 nm missed the measured one by 4 percentage points in the median, but by 19 to 28 in copper, TiN and AuAl₂, and in an earlier test by 38 in VN."}, "notes": ["The spectrum is that of independent particles, without local fields or spin–orbit coupling. The free electrons' damping isn't calculated, but taken as 0.1 eV. The transitions between bands are smeared by 0.1 eV, and their lifetimes, which would smooth peaks and dips, are left out.", "A reflectance is a flat surface's at normal incidence, and the colour is that of its mirror reflection in daylight. They and ε are means over polarisations. The film is free-standing and has that mean ε, and the sunlight is AM1.5G. The sphere is far smaller than the wavelength, and a value for a range is a mean over photon energy.", "The lowest plasmon is taken as the first energy at which ε₁ rises through zero with an ε₂ under 2, or under 5 if that zero is sharp. The strongest peak of energy loss can lie far higher. Over 8 eV ε₁ often grazes zero, so the plasmon can be many eV wide, and another zero could have counted. Its energy hasn't been tested against measurement."], "values": {"unscreened_plasma_energy_of_free_electrons_eV": 2.49, "least_unscreened_plasma_energy_over_polarisations_eV": 2.19, "polarisation_of_plasmon_and_onset": "in the direction in which the crystal conducts best", "lowest_plasmon_eV": 18.06, "interband_onset_eV": null, "reflectance_percent": {"450 nm": 31, "550 nm": 34, "633 nm": 43, "650 nm": 44}, "permittivity_at_633_nm": {"ε1": -1.3, "ε2": 8.7}, "interband_ε2": {"0.5 eV": 52, "0.75 eV": 32, "1 eV": 27, "1.25 eV": 20, "1.5 eV": 14, "2 eV": 8.3, "3 eV": 6.8, "5 eV": 7.2}, "plasmonic_quality_−ε1/ε2_at_633_nm": 0.15, "colour_CIELAB": {"L*": 66, "a*": 6, "b*": 6, "C*": 8}, "sunlight_absorbed_by_an_opaque_piece_percent": 52, "daylight_through_a_10_nm_film_percent": 50, "width_of_hyperbolic_range_eV": 0.0, "absorption_of_a_small_sphere_in_water_um2_per_um3": {"400 to 700 nm": 23, "700 to 1350 nm": 9.0}, "mean_interband_ε2_from_800_to_2500_nm": 27}, "structure": {"cell": {"a": 16.396, "b": 3.697, "c": 7.566, "beta": 104.71}, "sites": [["Sc", "4i", 0.1684, 0, 0.0866], ["Sc", "4i", 0.1708, 0, 0.5753], ["Sc", "4i", 0.499, 0, 0.2599], ["Zn", "2a", 0, 0, 0], ["P", "4i", 0.3351, 0, 0.6698], ["S", "2c", 0, 0, 0.5], ["S", "4i", 0.3315, 0, 0.17]], "relaxed_in": "r²SCAN", "starting_structure": "a calculated one from the Alexandria database"}, "ground_state": {"method": "r²SCAN", "program": "dft", "energy_above_hull_meV_per_atom": 64, "magnetic_order": "none"}, "notes_on_the_results": {"notes": ["The free electrons' plasma energy is 2.49 eV (2.7 along b, 2.6 perpendicular to the ab plane and 2.2 along a). The plasmon is given for light polarised in the direction in which the crystal conducts best. That polarisation's ε₁ first rises through zero at 1.93 eV, but with an ε₂ of 7.9 that is too damped to count as a plasmon. The lowest zero that is sharp, or has little loss, is the plasmon at 18.06 eV.", "For light polarised in the direction in which the crystal conducts best, the ε₂ of the transitions between bands is already over 1 at 0.3 eV, the lowest energy that is looked at, so no onset is given. A clear window, in which it stays under 1 just above the plasmon, is looked for only where the plasmon lies under 5 eV.", "At 633 nm, by axis, ε is −3.6 + 11i nearly perpendicular to the bc plane, −0.63 + 7.7i at 8° from c and 0.19 + 7.8i along b. Depending on the polarisation, the reflectance runs from 38 to 51%, a contrast of 14 points by the unrounded values.", "The absorption of a small sphere of it in water has no strong, clear peak between 0.5 and 5 eV. The sphere's plasmon needs ε₁ near −3.5 and a small ε₂.", "From 6.05 eV to 7.25 eV, ε₁ is negative for one polarisation and positive for another, and that is the widest of several such stretches. But to count as hyperbolic it has to be larger in size than ε₂ in both, and no such range is 0.05 eV wide. Within that stretch it comes nearest at 7.06 eV, where ε is −0.44 + 5.7i along b and 0.48 + 6.1i at 27° from c."]}, "run_times": {"this_property": ["r²SCAN single point with independent-particle optics (12 atoms, 288 k-points, 149 bands, k·p interpolation between the k-points): 89 s on 16 vCPUs (Intel Xeon)."]}}